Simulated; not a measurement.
{"formula": "Pd5Ga2", "space_group": "Pnma", "property": "Bader charges", "method": {"name": "r²SCAN, with Bader's analysis of the density", "program": "our DFT code", "known_error": "In our tests on over 100 crystals, our DFT code's and VASP's mean charges of an element differed by 0.01 e in the median, and by about 0.3 e at most, in perchlorates, where our DFT code's match a calculation with all the electrons."}, "notes": ["Sites are numbered by element in the order of the structure's list, and are given only where an element's atoms differ by 0.05 e or more.", "A Bader charge is not an oxidation state: in a salt it's usually smaller, and in an alloy it also counts how the atoms share the space.", "Our own script averages the atoms' charges, and gives any maximum of the density on a bond between two like atoms of a non-metal or metalloid to those atoms.", "Electrons between the atoms, as in an electride, count as an atom's unless the density has a maximum there."], "structure": {"cell": {"a": 5.459, "b": 4.078, "c": 18.442}, "sites": [["Pd", "4c", 0.0334, 0.25, 0.0874], ["Pd", "4c", 0.0356, 0.25, 0.3815], ["Pd", "4c", 0.1421, 0.25, 0.2332], ["Pd", "4c", 0.1627, 0.25, 0.8201], ["Pd", "4c", 0.1687, 0.25, 0.5307], ["Ga", "4c", 0.1653, 0.25, 0.6763], ["Ga", "4c", 0.2034, 0.25, 0.9561]], "relaxed_in": "r²SCAN", "starting_structure": "a measured one from the Crystallography Open Database"}, "values": {"mean_charges_e": {"Pd": -0.28, "Ga": 0.69}, "charges_of_unlike_sites_e": {"Pd1": -0.28, "Pd2": -0.25, "Pd3": -0.24, "Pd4": -0.29, "Pd5": -0.32}, "mean_basin_volumes_Å3": {"Pd": 15.9, "Ga": 11.5}}, "ground_state": {"method": "r²SCAN", "program": "our DFT code", "energy_above_hull_meV_per_atom": 1, "magnetic_order": "none"}, "run_times": {"this_property": ["Our DFT code, r²SCAN single point with Bader charges (28 atoms, 216 k-points): 63 s on 16 vCPUs (AMD EPYC)."]}}